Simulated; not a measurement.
{"material": "amorphous SiO₂/largely crystalline HfO₂ with an oxide layer of 50% Lu and 50% Nb, at 3.6×10¹⁴ cations/cm²", "family": "thinner and thicker dipole layers between amorphous silica and largely crystalline hafnia", "design": {"dopant": "Lu", "codopant": "Nb", "share": 50, "cations": 4}, "added_cations_1e14_per_cm2": {"Lu": 1.81, "Nb": 1.81}, "method": "Learned potentials made this structure. NEP89 quenched the two films, and PET-MAD relaxed them, and then, with every mass set to 25 u, melted the middle of the stack at 5000 K, held it at 3200 K for 4.5 ps, cooled it to 1400 K in 9 ps and then to 100 K, and relaxed it. r²SCAN at 500 eV (PAW, Γ point, dipole correction) then relaxed it for up to 12 steps, towards 0.12 eV/Å. Atoms tagged 0 stayed where the potentials put them, and those tagged 2 moved as one body. The undoped stacks' and crystalline oxides' values were calculated beforehand in the DFT code, with the same PAW files. A threshold shift is the vacuum step of a blank, which is the same stack with a layer of HfO₂, less this stack's. The blank's layer has as many cations as this one. What HSE06 adds to the blank is taken from a blank with eight. No cell was tested for whether bonds still join the silica to the hafnia.", "check_against_measurements": "At this dose the method failed its check. With La, Al and Y, mean shifts from the blank were 0.165 V off, where predicting no shift gives 0.166, though the three came out in the measured order. From the stack with no layer, which wasn't the check's zero, they were 0.05 V off. The measured values were interpolated or scaled from other doses, and the other elements and quantities are unchecked at this one. No measured shift was compared for Lu. No measured shift was compared for Nb.", "limits": "There is no silicon channel, gate metal or fixed charge, and the layer was put at the interface by hand. The potentials have no explicit long-range electrostatics. PET-MAD's energies favour large dipoles more than r²SCAN's do, so it probably exaggerates differences between layers. The slab's free faces can set its gap. The melt's height is fixed by an assumed volume for each oxide, which the added thickness mostly repeats.", "note": "This is one small glass. Its step scatters from glass to glass by 0.6 to 1.2 V, depending on the layer, so only the mean of many is a prediction. A state's shares are as the DFT code divides it among the atoms, and another division would give other shares.", "zero_of_the_shifts": "The blank only adds HfO₂ to HfO₂, which should shift nothing, yet its vacuum step lies 0.21 ± 0.05 V from that of the stack with no layer, for an unknown cause. So the zero of these shifts is unsure by about that much, and those from the blank were mostly more negative than the measured ones. This layer's mean shift is negative from the blank and positive from the stack with no layer, so the calculation doesn't show which way it moves a threshold.", "threshold_shift_of_all_cells_V": {"mean": -0.045, "standard_error": 0.076, "cells": 127, "mean_from_the_stack_with_no_layer": 0.175}, "r2SCAN": {"vacuum_step_hafnia_less_silica_eV": -1.888, "slab_gap_eV": 3.508, "highest_filled_state_shares": {"O": 0.95, "Si": 0.0, "Hf": 0.04, "Nb": 0.0, "Lu": 0.0}, "lowest_empty_state_shares": {"O": 0.37, "Si": 0.0, "Hf": 0.1, "Nb": 0.52, "Lu": 0.01}, "threshold_shift_V": 0.182, "largest_force_left_eV_per_angstrom": 0.087, "dopants": {"Lu": {"effective_coordination_number": 4.63, "oxygen_bond_angstrom": 2.162, "share_of_its_oxygens_on_Si": 0.33, "share_of_its_oxygens_on_Hf": 0.56}, "Nb": {"effective_coordination_number": 4.85, "oxygen_bond_angstrom": 1.934, "share_of_its_oxygens_on_Si": 0.3, "share_of_its_oxygens_on_Hf": 0.6}}, "Si_O_Si_bridges": 42, "oxygens_on_one_Si": 12, "O_O_bonds": 0}, "structure_from_the_learned_potentials": {"cell_angstrom": [10.5, 10.5, 28.0], "elements": "O O O O O Si Si O Si Si Si Si O O O O O O Si O O O Si O Si Si O Si Si O O O O O O Si O O O O Si O O O O Si Si Si O O O Si Si Si O O O O O O O Si O O O Si O O Si Si O O Hf Hf O Hf Hf O Hf O O O O O Hf O O O O Hf O O Hf Hf Hf Hf Hf O Hf O O Hf Hf O O O O O O O O Hf O O Hf O Hf O O O O O Hf O O Hf O O O O O Hf O O O O Hf O Hf O O O Hf O O Nb O O Lu O O O O Lu Nb O", "tags": "111000101010110100111100010011000101110011101011010100111101110001110000212121122211121111122121111122212111222222222221211111122122211121121222111111111111", "positions_angstrom": [[7.346, 0.74, 9.882], [1.134, 7.918, 9.67], [3.541, 8.108, 13.742], [3.056, 2.138, 5.41], [9.836, 2.84, 7.702], [6.588, 8.017, 8.659], [8.665, 5.885, 11.776], [6.633, 6.939, 7.455], [2.706, 8.232, 9.439], [5.746, 5.693, 6.967], [8.121, 3.441, 12.93], [9.728, 3.36, 6.148], [9.24, 9.655, 10.658], [2.164, 10.13, 14.613], [7.892, 8.933, 8.505], [2.083, 0.916, 12.068], [4.562, 0.267, 6.577], [6.863, 2.815, 7.642], [6.521, 6.761, 11.493], [10.049, 1.163, 12.086], [8.05, 2.793, 11.414], [6.394, 7.683, 10.205], [1.737, 2.535, 6.243], [1.404, 1.349, 7.32], [3.181, 6.99, 6.823], [0.679, 6.405, 10.048], [0.522, 5.616, 8.652], [4.098, 9.515, 7.444], [9.32, 10.232, 12.181], [9.93, 0.45, 15.951], [2.936, 9.624, 8.595], [5.341, 8.984, 8.333], [10.031, 4.957, 6.273], [7.828, 10.479, 12.771], [1.696, 6.51, 6.421], [0.852, 1.78, 11.378], [1.717, 5.719, 11.064], [3.414, 4.09, 12.231], [3.284, 7.019, 8.457], [5.412, 4.876, 8.328], [2.975, 8.729, 15.108], [0.686, 1.609, 9.78], [5.144, 6.878, 12.279], [1.871, 3.975, 7.012], [6.66, 4.004, 13.295], [6.883, 3.196, 6.048], [1.869, 4.6, 12.257], [2.445, 1.016, 13.666], [3.531, 8.483, 6.321], [4.543, 4.316, 14.87], [0.426, 2.668, 5.288], [4.201, 8.231, 12.265], [5.512, 3.273, 8.443], [0.095, 1.511, 8.275], [9.75, 6.493, 10.802], [7.784, 7.08, 12.58], [0.967, 3.34, 11.717], [1.375, 5.165, 13.676], [6.562, 4.777, 5.918], [5.907, 1.644, 12.166], [3.99, 1.405, 13.834], [8.487, 10.198, 9.314], [9.449, 0.382, 8.177], [4.343, 6.039, 6.242], [8.344, 2.953, 5.44], [6.794, 1.95, 10.826], [5.703, 2.805, 9.96], [3.326, 8.165, 10.921], [0.892, 5.282, 7.113], [4.426, 1.811, 6.201], [4.299, 2.592, 7.624], [5.72, 2.302, 5.352], [7.278, 1.701, 22.282], [0.126, 3.853, 18.189], [2.025, 0.557, 22.702], [0.034, 0.501, 18.075], [3.778, 1.708, 22.282], [5.356, 9.324, 18.905], [0.057, 9.134, 15.184], [2.022, 5.811, 22.71], [0.275, 2.961, 20.703], [9.025, 8.251, 22.651], [5.106, 1.464, 18.41], [6.881, 3.452, 17.149], [4.9, 4.391, 16.743], [5.53, 0.557, 22.705], [8.598, 7.014, 18.385], [6.798, 5.824, 16.5], [10.093, 4.121, 16.172], [5.567, 10.468, 17.014], [6.238, 8.8, 14.127], [0.273, 5.486, 20.895], [3.773, 6.961, 22.28], [10.307, 2.33, 15.303], [9.026, 9.618, 21.173], [4.803, 3.248, 13.291], [7.382, 8.675, 18.564], [7.305, 0.333, 17.908], [7.17, 2.246, 18.638], [9.219, 9.5, 19.12], [9.023, 5.809, 22.712], [0.275, 1.704, 22.283], [5.527, 9.622, 21.177], [5.789, 4.358, 19.082], [5.525, 5.813, 22.709], [0.88, 2.203, 17.222], [9.23, 1.99, 18.56], [0.557, 5.879, 17.708], [7.278, 0.236, 20.884], [5.525, 2.999, 22.657], [9.026, 2.996, 22.665], [2.025, 9.625, 21.173], [2.022, 8.252, 22.646], [0.274, 8.212, 20.693], [7.276, 6.958, 22.282], [0.274, 0.239, 20.887], [9.025, 4.368, 21.19], [7.285, 2.959, 20.704], [5.522, 8.253, 22.652], [1.917, 0.548, 18.894], [3.776, 8.213, 20.693], [2.153, 7.951, 18.828], [0.207, 7.62, 18.614], [3.979, 6.074, 17.298], [8.769, 2.539, 14.081], [3.118, 2.177, 18.744], [6.06, 6.928, 18.82], [7.28, 8.208, 20.695], [3.774, 5.485, 20.896], [1.45, 2.106, 14.295], [3.779, 0.239, 20.889], [5.525, 4.373, 21.187], [2.027, 2.998, 22.657], [1.668, 7.823, 15.427], [8.803, 4.465, 19.037], [6.788, 8.69, 16.665], [0.274, 6.96, 22.279], [1.962, 3.884, 19.112], [4.04, 7.69, 18.391], [9.024, 0.552, 22.703], [10.118, 9.346, 13.257], [7.277, 5.485, 20.896], [2.022, 4.372, 21.186], [3.777, 2.961, 20.7], [9.132, 4.757, 12.801], [6.076, 10.493, 13.482], [3.912, 9.009, 16.436], [9.485, 7.432, 15.249], [0.56, 5.898, 15.441], [3.57, 3.018, 17.07], [0.286, 9.062, 17.262], [7.3, 5.434, 10.949], [6.007, 0.748, 15.24], [7.348, 7.335, 15.089], [7.234, 5.504, 18.298], [4.871, 9.691, 12.18]]}, "structure_after_r2SCAN": {"cell_angstrom": [10.5, 10.5, 28.0], "elements": "O O O O O Si Si O Si Si Si Si O O O O O O Si O O O Si O Si Si O Si Si O O O O O O Si O O O O Si O O O O Si Si Si O O O Si Si Si O O O O O O O Si O O O Si O O Si Si O O Hf Hf O Hf Hf O Hf O O O O O Hf O O O O Hf O O Hf Hf Hf Hf Hf O Hf O O Hf Hf O O O O O O O O Hf O O Hf O Hf O O O O O Hf O O Hf O O O O O Hf O O O O Hf O Hf O O O Hf O O Nb O O Lu O O O O Lu Nb O", "tags": "111000101010110100111100010011000101110011101011010100111101110001110000212121122211121111122121111122212111222222222221211111122122211121121222111111111111", "positions_angstrom": [[7.323, 0.685, 9.825], [1.114, 7.904, 9.672], [3.537, 7.871, 13.667], [3.056, 2.138, 5.41], [9.836, 2.84, 7.702], [6.588, 8.017, 8.659], [8.664, 5.765, 11.732], [6.633, 6.939, 7.455], [2.682, 8.224, 9.42], [5.746, 5.693, 6.967], [8.088, 3.322, 12.877], [9.728, 3.36, 6.148], [9.268, 9.614, 10.599], [2.153, 9.925, 14.488], [7.892, 8.933, 8.505], [2.088, 0.78, 11.986], [4.562, 0.267, 6.577], [6.863, 2.815, 7.642], [6.52, 6.63, 11.412], [10.071, 1.049, 12.126], [8.065, 2.694, 11.356], [6.418, 7.639, 10.192], [1.737, 2.535, 6.243], [1.404, 1.349, 7.32], [3.181, 6.99, 6.823], [0.688, 6.382, 10.05], [0.522, 5.616, 8.652], [4.098, 9.515, 7.444], [9.337, 10.113, 12.137], [9.815, 0.166, 15.816], [2.936, 9.624, 8.595], [5.341, 8.984, 8.333], [10.031, 4.957, 6.273], [7.853, 10.338, 12.735], [1.696, 6.51, 6.421], [0.85, 1.674, 11.367], [1.731, 5.644, 11.021], [3.414, 3.94, 12.062], [3.284, 7.019, 8.457], [5.412, 4.876, 8.328], [2.875, 8.494, 14.978], [0.664, 1.544, 9.776], [5.122, 6.704, 12.161], [1.871, 3.975, 7.012], [6.622, 3.904, 13.189], [6.883, 3.196, 6.048], [1.887, 4.483, 12.165], [2.435, 0.834, 13.588], [3.531, 8.483, 6.321], [4.45, 4.127, 14.712], [0.426, 2.668, 5.288], [4.2, 8.076, 12.203], [5.512, 3.273, 8.443], [0.095, 1.511, 8.275], [9.772, 6.431, 10.828], [7.75, 6.929, 12.534], [0.943, 3.237, 11.688], [1.426, 5.007, 13.603], [6.562, 4.777, 5.918], [5.917, 1.496, 12.096], [3.963, 1.278, 13.747], [8.498, 10.183, 9.288], [9.449, 0.382, 8.177], [4.343, 6.039, 6.242], [8.344, 2.953, 5.44], [6.79, 1.88, 10.773], [5.705, 2.789, 9.959], [3.3, 8.066, 10.886], [0.892, 5.282, 7.113], [4.426, 1.811, 6.201], [4.299, 2.592, 7.624], [5.72, 2.302, 5.352], [7.089, 1.446, 22.104], [-0.044, 3.567, 18.043], [1.836, 0.303, 22.523], [-0.123, 0.199, 17.946], [3.588, 1.453, 22.103], [5.19, 9.053, 18.758], [-0.057, 8.858, 15.061], [1.833, 5.556, 22.531], [0.086, 2.706, 20.524], [8.836, 7.996, 22.472], [4.914, 1.203, 18.27], [6.703, 3.167, 16.968], [4.737, 4.111, 16.591], [5.341, 0.302, 22.526], [8.422, 6.744, 18.211], [6.638, 5.548, 16.343], [10.015, 3.816, 16.026], [5.389, 10.218, 16.897], [6.23, 8.615, 13.977], [0.083, 5.231, 20.716], [3.584, 6.706, 22.101], [10.234, 2.03, 15.184], [8.836, 9.364, 20.994], [4.772, 3.09, 13.136], [7.203, 8.402, 18.399], [7.126, 0.066, 17.766], [7.0, 1.987, 18.47], [9.038, 9.241, 18.942], [8.834, 5.554, 22.534], [0.085, 1.449, 22.104], [5.337, 9.367, 20.998], [5.61, 4.074, 18.9], [5.336, 5.558, 22.53], [0.79, 1.899, 17.139], [9.065, 1.73, 18.342], [0.353, 5.594, 17.558], [7.088, -0.019, 20.706], [5.335, 2.744, 22.478], [8.837, 2.741, 22.486], [1.835, 9.37, 20.994], [1.833, 7.997, 22.467], [0.085, 7.957, 20.514], [7.086, 6.703, 22.103], [0.085, -0.016, 20.708], [8.836, 4.113, 21.011], [7.095, 2.704, 20.525], [5.332, 7.999, 22.473], [1.758, 0.2, 18.773], [3.587, 7.958, 20.515], [1.984, 7.546, 18.671], [0.039, 7.328, 18.466], [3.813, 5.798, 17.128], [8.68, 2.377, 14.014], [2.902, 1.906, 18.544], [5.876, 6.647, 18.66], [7.091, 7.953, 20.516], [3.585, 5.23, 20.718], [1.409, 1.889, 14.234], [3.589, -0.016, 20.71], [5.336, 4.118, 21.008], [1.838, 2.744, 22.478], [1.558, 7.588, 15.251], [8.618, 4.185, 18.87], [6.601, 8.41, 16.515], [0.084, 6.705, 22.1], [1.794, 3.622, 18.944], [3.873, 7.409, 18.214], [8.835, 0.298, 22.524], [10.13, 9.134, 13.13], [7.088, 5.23, 20.717], [1.833, 4.117, 21.007], [3.588, 2.706, 20.521], [9.108, 4.64, 12.78], [6.078, 10.33, 13.397], [3.766, 8.732, 16.339], [9.349, 7.185, 15.129], [0.43, 5.631, 15.302], [3.402, 2.732, 16.879], [0.182, 8.78, 17.137], [7.334, 5.334, 10.84], [5.922, 0.512, 15.156], [7.211, 7.069, 14.948], [7.059, 5.233, 18.135], [4.83, 9.556, 12.133]]}, "run_times": ["melt and quench of 2 cells with the learned potential PET-MAD, 64 runs (156 atoms): 2,317 to 8,830 s each on 4 vCPUs (AMD EPYC, Intel Xeon).", "r²SCAN relaxation, 128 runs (156 atoms): 82 to 700 s each on 16 vCPUs (AMD EPYC, Intel Xeon).", "HSE06 single point, 4 runs (156 atoms): 394 to 645 s each on 16 vCPUs (AMD EPYC, Intel Xeon)."]}